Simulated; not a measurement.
{"formula": "SrHgTc2O8", "space_group": "P-3m1", "property": "refractive index and optical absorption", "method": {"name": "r²SCAN+rVV10 by independent particles, moved to HSE06's gap, without excitons, local fields, phonons or spin–orbit coupling", "program": "dft", "known_error": "In our tests on 54 crystals with direct gaps over 1.2 eV, it missed the refractive index measured below the gap by 3% on average, while Abbe numbers were about a quarter too high, and absorption near the edge was often only half the measured."}, "notes": ["If p, d or f levels of Hg form a band edge, spin–orbit coupling mixes them, which can brighten a weak or forbidden transition, though not one that parity forbids, and can shrink the spread between polarisations.", "The onsets share the error of HSE06's gap. In our tests on 25 oxides of early transition metals to which it gave 2 to 4 eV, HSE06 missed the measured gap, mostly an edge of absorption, by 0.4 eV on average, and was usually too wide.", "The remaining notes are on the crystal's structure and ground state.", "The gap in r²SCAN+rVV10 is typically 20 to 30% too narrow, by our tests."], "caution": "The crystal's structure or ground state is in some doubt; see the notes after the results.", "structure": {"cell": {"a": 6.437, "c": 7.215}, "sites": [["Sr", "1a", 0, 0, 0], ["Hg", "1b", 0, 0, 0.5], ["Tc", "2d", "1/3", "2/3", 0.2623], ["O", "2d", "1/3", "2/3", 0.4967], ["O", "6i", 0.1879, 0.8121, 0.1829]], "relaxed_in": "r²SCAN+rVV10", "starting_structure": "a calculated one from the Alexandria database"}, "values": {"refractive_index_at_long_wavelengths": 2.0, "electronic_permittivity": 3.99, "refractive_index_at_589_nm": 2.19, "refractive_index_at_589_nm_by_polarisation": {"across c": 2.24, "along c": 2.08}, "birefringence_at_long_wavelengths": 0.044, "birefringence_at_589_nm": 0.16, "abbe_number": null, "onset_of_direct_absorption_at_1_per_μm_eV": 2.38, "onset_above_band_gap_eV": 0.0, "onset_of_direct_absorption_at_10_per_μm_eV": 2.75, "direct_absorption_at_589_nm_per_μm": 0, "efficiency_of_an_ideal_solar_cell_0.5_μm_thick_by_direct_absorption_percent": 12.8}, "ground_state": {"method": "r²SCAN+rVV10", "program": "dft", "energy_above_hull_meV_per_atom": 84, "magnetic_order": "none"}, "notes_on_the_results": {"notes": ["Every transition is moved up by 0.43 eV, which makes the least direct gap 2.37 eV, as in HSE06. That is also its band gap.", "The transition across r²SCAN+rVV10's least direct gap, at A, is weak: its Kane energy 2|p|²/m is 0.81 eV, as a mean over polarisations (1.2 across c and 0.00 along c). That is summed over the 2 transitions within about 0.03 eV of the lowest. The first transition at that point whose mean Kane energy is 1 eV or more lies 2.13 eV higher.", "Some polarisation reaches 1 per μm at 2.37 eV, and at 2.61 eV all of them do, a spread of 0.24 eV. By axis, it is first reached at 2.37 eV across c and 2.61 eV along c.", "Up to 9 eV, the mean ε₂, smoothed by 0.1 eV, has peaks of 3.9 at 2.9 eV, 8.6 at 4.9 eV, 4.7 at 7.3 eV and 5.5 at 8.8 eV.", "The mean index rises by 0.2802 from 656 to 486 nm, for an Abbe number of 4.2, which doesn't count, since the crystal absorbs at or near those wavelengths.", "Sunlight (AM1.5G) offers 7.9 mA/cm² above the band gap of 2.37 eV, of which a film 500 nm thick on a mirror, with no reflection at its front, absorbs 6.7. With only the radiative loss of a perfect absorber with that gap, a film's efficiency would be 12.8%.", "The remaining notes are on the crystal's structure and ground state.", "The crystal's relaxation began in space group C2/m with 12 atoms in the primitive cell, and ended within 0.03 Å of the higher symmetry of space group P-3m1.", "The crystal's strongest bonds, judged by their lengths, formed layers before its relaxation, and now form a three-dimensional network."]}, "run_times": {"this_property": ["HSE06 single point with band energies (12 atoms, 36 k-points, bands at 4 k-points): 20 s on 16 vCPUs (Intel Xeon).", "r²SCAN+rVV10 single point with independent-particle optics (12 atoms, 60 k-points, 30-point k-mesh for the optics, 119 bands, k·p interpolation between the k-points): 82 s on 4 vCPUs (Intel Xeon).", "r²SCAN+rVV10 single point with independent-particle optics (12 atoms, 60 k-points, 1 k-point for the optics, 36 empty bands): 52 s on 4 vCPUs (Intel Xeon).", "Together these used 14 vCPU-minutes."]}}